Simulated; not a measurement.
{"material": "amorphous In₅₄Sn₄₆ oxide", "family": "amorphous oxide semiconductors", "design": {"base": "In", "second": "Sn", "second_percent": 46, "third": null, "third_percent": 0, "fourth": null, "fourth_percent": 0}, "nominal_atomic_percent": {"In": 19.78, "O": 63.37, "Sn": 16.85}, "method": "One cell of this glass, which learned potentials quenched from the melt and DFT then relaxed. One cell's values scatter about the glass's. Springs kept the hot anions from pairing. So fast a quench leaves more disorder than a real glass has, and the composition may really crystallise or unmix. VASP then calculated the cells in r²SCAN+rVV10 at one k-point, without spin. A cell counts as relaxed if no force is over 0.15 eV/Å. A learned potential proposes how the ions follow a strain or a field, and directions in which it slides are pinned. That can leave one cell's modulus a fifth too high. The moduli are Voigt's averages, an upper bound. Neighbours are counted within 1.32 times the cation's usual distance to its three nearest anions, and their means are over the cations. The mean bond length averages each kind of bond's median. The formation energy is from the elements' crystals and molecules, whose runs had their own cutoff and k-meshes, with no correction. The electrons' responses are plain r²SCAN's. ε∞ is from our DFT code, by perturbation theory on a 3×3×3 mesh, with the cells as VASP had relaxed them. The ions' part of κ is VASP's, with Born charges from a finite field at one k-point. The spectrum is VASP's, of independent electrons on a 3×3×3 mesh, with the empty bands raised by HSE06's shift. Tauc's line is fitted where α is 30,000 to 200,000 per cm, and no gap is given where it ends well below the cells' lowest transitions. The index is at 633 nm, from our DFT code's ε∞, with that spectrum's dispersion.", "check_against_measurements": {"summary": "Against measurements on dense films and bulk glasses of oxides and oxynitrides, this method's mean error, and its root-mean-square error in a change, were: density 1% low and 5% (45 cases); Young's modulus 18% low and 21% (29 cases); index 1% high and 3% (34 cases); dielectric constant κ 3% low and 37% (76 cases); Tauc gap 13% low and 23% (31 cases, and 1 with no value). Over amorphous materials of all sorts, they were 1% high and 2% for 50 bond lengths, and 1% high and 13% for 53 coordination numbers. No formation energy or thermal conductivity was compared. Those cases had ε∞ from VASP's finite field at one k-point, so the index and κ with our DFT code's ε∞ haven't been compared with measurements.", "properties": {"density": {"bar": "met", "least_change_taken_as_resolved": "12%"}, "Young's modulus": {"bar": "missed, with an error in a change of 21% (23% among films), against a bar of 11% and 64% for predicting no change", "least_change_taken_as_resolved": "26%"}, "refractive index": {"bar": "missed, with an error in a change of 4.1% among films, against a bar of 3.5% and 19% for predicting no change", "least_change_taken_as_resolved": "7%"}, "dielectric constant κ": {"bar": "missed, with an error in a change of 37% (45% among films), against a bar of 15% and 90% for predicting no change", "least_change_taken_as_resolved": "57%"}, "mean bond length": {"bar": "missed, with an error in a change of 2.7% among films, against a bar of 2% and 22% for predicting no change", "least_change_taken_as_resolved": "4%"}, "mean coordination number": {"bar": "missed, with an error in a change of 13% (15% among films), against a bar of 10% and 69% for predicting no change", "least_change_taken_as_resolved": "17%"}}}, "atoms_in_the_cell": {"In": 20, "O": 64, "Sn": 17}, "density_g_per_cm3": 6.571, "youngs_modulus_gpa": 108.49, "mean_coordination": 5.649, "mean_bond_length_angstrom": 2.106, "formation_energy_ev_per_atom": -1.77, "static_dielectric_constant": 15.38, "refractive_index": 2.131, "bulk_modulus_gpa": 112.243, "shear_modulus_gpa": 40.514, "electronic_dielectric_constant": 4.292, "hse06_gap_between_levels_at_gamma_ev": 2.381, "failures": [], "structure_from_the_learned_potential": {"cubic_cell_side_angstrom": 11.069, "positions_angstrom": {"In": [[1.277, 7.212, 3.969], [5.007, 0.668, 7.493], [10.818, 6.34, 9.52], [5.636, 11.014, 11.015], [2.716, 7.39, 0.807], [1.404, 0.931, 7.136], [5.715, 5.68, 0.532], [4.288, 9.232, 5.256], [6.823, 6.26, 4.692], [7.941, 8.398, 10.269], [1.503, 2.874, 9.743], [1.498, 8.163, 7.175], [0.015, 9.03, 0.714], [2.663, 10.267, 9.566], [6.605, 8.903, 2.401], [7.701, 2.838, 2.175], [3.456, 4.708, 3.589], [8.626, 6.218, 1.588], [7.295, 5.371, 8.216], [7.827, 0.438, 4.727]], "O": [[8.65, 2.24, 0.387], [7.984, 4.222, 3.907], [3.432, 3.501, 10.481], [4.239, 6.801, 10.63], [8.091, 9.527, 8.361], [7.544, 10.01, 0.536], [8.743, 9.801, 5.698], [8.041, 7.261, 6.164], [7.936, 1.995, 6.128], [1.247, 2.506, 0.849], [5.387, 4.794, 4.294], [2.733, 8.36, 2.67], [9.317, 5.767, 8.162], [8.199, 10.113, 3.175], [7.195, 0.704, 9.783], [10.826, 8.306, 2.652], [0.343, 2.819, 7.995], [1.772, 0.39, 3.197], [3.703, 0.758, 0.783], [0.952, 7.395, 10.852], [5.269, 8.341, 6.987], [7.373, 4.618, 1.148], [10.409, 0.554, 6.638], [1.059, 10.1, 8.068], [9.568, 2.001, 3.286], [3.57, 2.632, 3.125], [2.893, 8.263, 8.722], [5.972, 2.169, 0.696], [1.931, 5.843, 2.231], [4.256, 10.78, 3.768], [8.299, 3.379, 8.632], [0.549, 4.638, 10.485], [10.52, 0.073, 1.199], [7.062, 4.788, 6.294], [10.916, 8.216, 5.361], [0.76, 6.005, 7.322], [0.748, 3.361, 3.213], [6.173, 10.652, 6.058], [3.286, 11.063, 6.299], [9.789, 0.897, 9.077], [9.863, 9.645, 10.205], [10.383, 3.592, 5.962], [2.568, 8.111, 5.445], [1.904, 2.315, 5.637], [2.452, 1.17, 8.958], [6.865, 7.374, 0.966], [6.129, 4.49, 9.852], [10.4, 5.88, 4.65], [2.09, 9.679, 0.428], [5.479, 2.357, 8.6], [4.746, 10.375, 9.189], [2.582, 3.909, 8.004], [6.674, 7.243, 9.097], [2.095, 5.279, 4.996], [4.851, 2.213, 5.842], [6.634, 1.836, 3.665], [4.922, 9.547, 1.315], [10.013, 4.786, 2.079], [10.522, 8.104, 7.961], [8.208, 7.291, 3.349], [5.858, 8.175, 4.28], [4.307, 4.638, 1.646], [4.844, 5.666, 7.842], [9.385, 7.06, 10.94]], "Sn": [[3.169, 10.3, 2.1], [0.287, 1.473, 2.401], [7.098, 2.672, 10.053], [0.756, 4.439, 1.39], [4.06, 2.684, 1.146], [7.149, 8.993, 6.714], [8.973, 0.328, 10.884], [9.992, 3.983, 4.038], [9.995, 6.65, 6.496], [9.513, 2.286, 7.43], [10.046, 10.136, 8.102], [1.289, 4.147, 6.494], [3.398, 1.333, 4.657], [4.365, 3.988, 8.762], [9.441, 8.753, 4.051], [4.692, 7.455, 8.717], [6.492, 3.241, 5.176]]}}, "structure_relaxed_by_dft": {"cubic_cell_side_angstrom": 11.05, "positions_angstrom": {"In": [[1.3, 7.203, 3.964], [5.014, 0.662, 7.488], [10.804, 6.319, 9.492], [5.616, 11.002, 10.992], [2.705, 7.371, 0.806], [1.401, 0.93, 7.116], [5.678, 5.672, 0.537], [4.289, 9.223, 5.236], [6.798, 6.248, 4.693], [7.914, 8.38, 10.263], [1.522, 2.86, 9.716], [1.5, 8.155, 7.159], [0.042, 9.055, 0.723], [2.662, 10.25, 9.55], [6.596, 8.907, 2.396], [7.648, 2.825, 2.19], [3.449, 4.681, 3.581], [8.602, 6.189, 1.578], [7.329, 5.378, 8.224], [7.898, 0.466, 4.732]], "O": [[8.616, 2.232, 0.415], [7.975, 4.214, 3.931], [3.438, 3.51, 10.427], [4.24, 6.833, 10.616], [8.068, 9.522, 8.355], [7.527, 10.009, 0.555], [8.756, 9.772, 5.699], [8.029, 7.24, 6.167], [7.922, 2.012, 6.149], [1.33, 2.511, 0.864], [5.391, 4.771, 4.24], [2.73, 8.35, 2.672], [9.351, 5.681, 8.098], [8.207, 10.102, 3.176], [7.18, 0.711, 9.761], [10.812, 8.309, 2.644], [0.347, 2.808, 7.992], [1.768, 0.372, 3.199], [3.674, 0.744, 0.757], [0.904, 7.355, 10.889], [5.256, 8.348, 6.965], [7.319, 4.599, 1.176], [10.369, 0.564, 6.623], [1.042, 10.088, 8.055], [9.565, 1.961, 3.325], [3.578, 2.611, 3.118], [2.864, 8.252, 8.724], [5.925, 2.174, 0.702], [1.904, 5.851, 2.235], [4.265, 10.768, 3.751], [8.294, 3.376, 8.653], [0.557, 4.615, 10.455], [10.532, 0.113, 1.173], [6.955, 4.794, 6.325], [10.917, 8.203, 5.351], [0.792, 6.002, 7.303], [0.757, 3.364, 3.205], [6.191, 10.657, 6.043], [3.285, 11.036, 6.291], [9.791, 0.888, 9.078], [9.832, 9.604, 10.203], [10.362, 3.603, 5.961], [2.577, 8.109, 5.437], [1.88, 2.303, 5.595], [2.475, 1.16, 8.93], [6.846, 7.362, 0.977], [6.119, 4.51, 9.825], [10.406, 5.869, 4.623], [2.092, 9.657, 0.422], [5.474, 2.355, 8.593], [4.753, 10.316, 9.169], [2.6, 3.832, 7.937], [6.662, 7.247, 9.056], [2.109, 5.278, 4.986], [4.828, 2.227, 5.851], [6.628, 1.814, 3.688], [4.912, 9.529, 1.305], [9.988, 4.753, 2.06], [10.49, 8.08, 7.949], [8.203, 7.266, 3.351], [5.842, 8.154, 4.256], [4.233, 4.643, 1.618], [4.733, 5.707, 7.821], [9.283, 6.927, 10.832]], "Sn": [[3.17, 10.278, 2.096], [0.309, 1.481, 2.406], [7.069, 2.681, 10.055], [0.763, 4.448, 1.378], [3.994, 2.676, 1.122], [7.14, 8.987, 6.702], [8.951, 0.329, 10.868], [9.978, 3.97, 4.031], [9.993, 6.631, 6.466], [9.501, 2.296, 7.443], [10.02, 10.112, 8.085], [1.295, 4.143, 6.468], [3.403, 1.329, 4.658], [4.37, 4.0, 8.71], [9.43, 8.724, 4.042], [4.68, 7.482, 8.702], [6.475, 3.235, 5.186]]}}, "run_times": ["melt and quench on the learned potential PET-MAD-S 1.6, 6 runs (101 atoms): 7,774 to 11,897 s each on 4 vCPUs (Intel Xeon).", "r²SCAN response to a field in our DFT code, 4 runs (101 atoms): 29 to 35 s each on one H100."]}